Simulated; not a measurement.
{"formula": "Bi25GaO39", "space_group": "P1", "property": "Bader charges", "method": {"name": "r²SCAN, with Bader's analysis of the density", "program": "our DFT code", "known_error": "In our tests on over 100 crystals, our DFT code's and VASP's mean charges of an element differed by 0.01 e in the median, and by about 0.3 e at most, in perchlorates, where our DFT code's match a calculation with all the electrons."}, "notes": ["Sites are numbered by element in the order of the structure's list, and are given only where an element's atoms differ by 0.05 e or more.", "A Bader charge is not an oxidation state: in a salt it's usually smaller, and in an alloy it also counts how the atoms share the space.", "Our own script averages the atoms' charges, and gives any maximum of the density on a bond between two like atoms of a non-metal or metalloid to those atoms.", "The values leave out spin–orbit coupling.", "The remaining notes are on the crystal's structure and ground state.", "With spin–orbit coupling a gap in r²SCAN is usually too narrow, so it needn't be nearer the real one than the gap without."], "caution": "The crystal's structure or ground state is in some doubt; see the notes after the results.", "structure": {"cell": {"a": 8.879, "b": 8.917, "c": 14.404, "alpha": 90.49, "beta": 90.35, "gamma": 109.78}, "sites": [["Bi", "1a", 0, 0, 0], ["Bi", "1a", -0.0093, 0.3274, 0.5182], ["Bi", "1a", 0.0312, 0.6745, 0.6737], ["Bi", "1a", 0.094, 0.6238, 0.9245], ["Bi", "1a", 0.1637, 0.8296, 0.1884], ["Bi", "1a", 0.2048, 0.1954, 0.3286], ["Bi", "1a", 0.2458, 0.0747, 0.5759], ["Bi", "1a", 0.2575, 0.734, 0.435], ["Bi", "1a", 0.2844, 0.4213, 0.7579], ["Bi", "1a", 0.3459, 0.0473, 0.8391], ["Bi", "1a", 0.3502, 0.3806, 0.0089], ["Bi", "1a", 0.4443, 0.594, 0.237], ["Bi", "1a", 0.4908, 0.8289, 0.6709], ["Bi", "1a", 0.4948, 0.4823, 0.5016], ["Bi", "1a", 0.5032, 0.8379, 0.0175], ["Bi", "1a", 0.5411, 0.1866, 0.167], ["Bi", "1a", 0.593, 0.1214, 0.4161], ["Bi", "1a", 0.6543, 0.3284, 0.6891], ["Bi", "1a", 0.7102, 0.6765, 0.8521], ["Bi", "1a", 0.7547, 0.257, 0.9379], ["Bi", "1a", 0.7982, 0.9295, 0.247], ["Bi", "1a", 0.8206, 0.867, 0.5095], ["Bi", "1a", 0.8438, 0.5477, 0.3373], ["Bi", "1a", 0.9154, 0.0828, 0.7451], ["Bi", "1a", 0.9961, 0.3606, 0.1574], ["Ga", "1a", 0.7668, 0.6047, 0.0902], ["O", "1a", 0.0086, 0.1058, 0.2107], ["O", "1a", 0.0166, 0.6088, 0.4567], ["O", "1a", 0.09, 0.3192, 0.0326], ["O", "1a", 0.1558, 1.0021, 0.7067], ["O", "1a", 0.1846, 0.6669, 0.7815], ["O", "1a", 0.1971, 0.1494, 0.9042], ["O", "1a", 0.211, 0.6635, 0.2725], ["O", "1a", 0.2583, 0.7239, 0.5929], ["O", "1a", 0.2652, 0.8326, 0.9738], ["O", "1a", 0.274, 0.3154, 0.5927], ["O", "1a", 0.2945, 0.357, 0.2209], ["O", "1a", 0.3094, 0.035, 0.2794], ["O", "1a", 0.3195, 0.5284, 0.4202], ["O", "1a", 0.3334, 0.5278, 0.9015], ["O", "1a", 0.3853, 0.6059, 0.0924], ["O", "1a", 0.4484, 0.2858, 0.4044], ["O", "1a", 0.4572, 0.2952, 0.7886], ["O", "1a", 0.4773, 0.9274, 0.148], ["O", "1a", 0.4813, 0.0995, 0.604], ["O", "1a", 0.4893, 0.5909, 0.7082], ["O", "1a", 0.52, 0.1123, 0.9623], ["O", "1a", 0.5749, 0.8025, 0.537], ["O", "1a", 0.652, 0.5077, 0.1947], ["O", "1a", 0.6656, 0.5053, 0.9823], ["O", "1a", 0.6897, 0.6434, 0.404], ["O", "1a", 0.688, 0.1842, 0.2799], ["O", "1a", 0.7022, 0.1613, 0.7723], ["O", "1a", 0.7578, 0.3299, 0.4711], ["O", "1a", 0.7689, 0.2241, 0.0926], ["O", "1a", 0.7829, 0.819, 0.0941], ["O", "1a", 0.7695, 0.8501, 0.7222], ["O", "1a", 0.8127, 0.5292, 0.7844], ["O", "1a", 0.8247, 0.0418, 0.919], ["O", "1a", 0.8202, 0.0214, 0.4028], ["O", "1a", 0.8837, 0.0989, 0.5922], ["O", "1a", 0.9582, 0.7959, 0.2854], ["O", "1a", 0.9575, 0.7942, 0.9038], ["O", "1a", 0.9662, 0.4203, 0.6475], ["O", "1a", 0.972, 0.5912, 0.0987]], "relaxed_in": "r²SCAN", "starting_structure": "a calculated one from the Materials Project"}, "values": {"mean_charges_e": {"Bi": 1.87, "Ga": 1.87, "O": -1.25}, "charges_of_unlike_sites_e": {"Bi1": 1.89, "Bi2": 1.87, "Bi3": 1.87, "Bi4": 1.89, "Bi5": 1.88, "Bi6": 1.83, "Bi7": 1.65, "Bi8": 1.82, "Bi9": 1.89, "Bi10": 1.89, "Bi11": 1.89, "Bi12": 1.89, "Bi13": 1.9, "Bi14": 1.9, "Bi15": 1.89, "Bi16": 1.89, "Bi17": 1.87, "Bi18": 1.89, "Bi19": 1.88, "Bi20": 1.89, "Bi21": 1.87, "Bi22": 1.81, "Bi23": 1.88, "Bi24": 1.88, "Bi25": 1.88, "O1": -1.24, "O2": -1.24, "O3": -1.23, "O4": -1.25, "O5": -1.23, "O6": -1.23, "O7": -1.24, "O8": -1.26, "O9": -1.23, "O10": -1.25, "O11": -1.21, "O12": -1.24, "O13": -1.21, "O14": -1.23, "O15": -1.24, "O16": -1.26, "O17": -1.24, "O18": -1.23, "O19": -1.25, "O20": -1.23, "O21": -1.24, "O22": -1.21, "O23": -1.32, "O24": -1.32, "O25": -1.24, "O26": -1.23, "O27": -1.23, "O28": -1.23, "O29": -1.25, "O30": -1.32, "O31": -1.23, "O32": -1.24, "O33": -1.23, "O34": -1.24, "O35": -1.26, "O36": -1.25, "O37": -1.24, "O38": -1.23, "O39": -1.32}, "mean_basin_volumes_Å3": {"Bi": 20.2, "Ga": 8.7, "O": 14.3}}, "ground_state": {"method": "r²SCAN", "program": "our DFT code", "energy_above_hull_meV_per_atom": 3, "magnetic_order": "none"}, "notes_on_the_results": {"notes": ["The remaining notes are on the crystal's structure and ground state.", "The ground state's band edges weren't searched for again with spin–orbit coupling, so its gap with that may be too wide.", "Without spin–orbit coupling, a wide gap in r²SCAN of an oxide of Bi is typically within about 10% of the measured edge of absorption."]}, "run_times": {"this_property": ["Our DFT code, r²SCAN single point with Bader charges (65 atoms, 48 k-points): 2.5 min on 16 vCPUs (AMD EPYC)."]}}